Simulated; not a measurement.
{"material": "amorphous Cu₅₀Ti₃₇Hf₁₃", "family": "amorphous metals", "design": {"base": "Cu", "second": "Hf", "second_percent": 13, "third": "Ti", "third_percent": 37, "fourth": null, "fourth_percent": 0}, "nominal_atomic_percent": {"Cu": 50.0, "Hf": 13.0, "Ti": 37.0}, "method": "The learned potential PET-MAD-S 1.6 cooled 6 melts of about 100 atoms (starting temperature 1700 to 1900 K) at 13 to 15 K/ps, with its pressure corrected to DFT's, to 45% of their starting temperature, and then to 300 K in a few ps. r²SCAN then relaxed each glass's atoms and volume at 0 K. So fast a quench leaves more disorder than a real glass has, and the composition may really crystallise or unmix. VASP then calculated the cells in r²SCAN at one k-point, without spin. A cell counts as relaxed if no force is over 0.15 eV/Å. For the moduli, our DFT code relaxed the atoms of each cell further, to a tolerance of 0.01 eV/Å, in r²SCAN at one k-point, at VASP's volume and with spin treated as in VASP. In the cells that gave moduli, atoms moved by up to 1.19 Å, so some of the moduli are of a slightly different structure from the other values'. Our DFT code then relaxed the atoms again under each of six strains, at ±1%. A cell gives no moduli if an atom then moves by over 0.15 Å. The cells that stay elastic may be stiffer than the others. A standard error from two or three cells can be far too small. One k-point is coarse for a metal, so a finer mesh could move the moduli either way. The moduli are Voigt's averages, an upper bound. Neighbours are counted within the mean of their solid-angle shells, and their means are over the atoms. The mean bond length averages each kind of bond's median. In the list of neighbours alone, the pairs of Hf with any metal are instead counted up to the first minimum in each pair's radial distribution function, pooled over our metallic glasses: 3.66 Å for Cu–Hf, 4.02 Å for Hf–Hf and 3.94 Å for Hf–Ti. Those minima are broad, and cutoffs that were 0.1 Å shorter would lower the count around Hf by 2%. The longest of those pairs needn't touch. The solid-angle shells leave out a large atom's furthest neighbours, so the mean coordination number is under this list's average of 12.7, and the mean bond length is shorter than it would be over this list's pairs. Counts up to those minima weren't in the check against measurements. The formation energy is from the elements' crystals and molecules, whose runs had their own cutoff and k-meshes, with no correction.", "check_against_measurements": {"summary": "Against measurements on amorphous metals, this method's mean error, and its root-mean-square error in a change, were: density 3% high and 9% (31 cases); Young's modulus 9% low and 17% (58 cases, and 2 with no value). Over amorphous materials of all sorts, they were 1% high and 2% for 50 bond lengths, and 1% high and 13% for 53 coordination numbers. No formation energy or thermal conductivity was compared. Magnetisations were compared almost only for alloys rich in Fe, Co and Ni. The spins start parallel, so a dilute alloy can keep a moment here and really be no ferromagnet, as Co₄₅Y₅₅ did, with 0.12 T. Moduli for which DFT relaxed the atoms under strain, as here, weren't compared with measurements. In those that were, a learned potential proposed how the atoms shift, which relaxes them less fully, and so gives stiffer values. So this record's method is probably further below measured moduli, on average, than that comparison shows.", "properties": {"density": {"bar": "missed, with an error in a change of 9%, against a bar of 5.5% and 80% for predicting no change", "least_change_taken_as_resolved": "10%"}, "Young's modulus": {"bar": "unchecked", "least_change_taken_as_resolved": "22%"}}}, "density_g_per_cm3": {"mean": 8.037, "standard_error": 0.008, "cells": 6}, "youngs_modulus_gpa": {"mean": 87.763, "standard_error": 4.699, "cells": 3}, "mean_coordination": {"mean": 12.287, "standard_error": 0.038, "cells": 6}, "mean_bond_length_angstrom": {"mean": 2.768, "standard_error": 0.002, "cells": 6}, "formation_energy_ev_per_atom": {"mean": 0.004, "standard_error": 0.003, "cells": 6}, "reuss_lower_bound_on_youngs_modulus_gpa": 68.27, "neighbours": {"Cu": {"Cu": {"number": 4.9, "median_distance_angstrom": 2.568}, "Hf": {"number": 2.093, "median_distance_angstrom": 2.788}, "Ti": {"number": 4.523, "median_distance_angstrom": 2.711}}, "Hf": {"Cu": {"number": 8.051, "median_distance_angstrom": 2.788}, "Hf": {"number": 1.872, "median_distance_angstrom": 3.273}, "Ti": {"number": 5.615, "median_distance_angstrom": 3.103}}, "Ti": {"Cu": {"number": 6.113, "median_distance_angstrom": 2.711}, "Hf": {"number": 1.973, "median_distance_angstrom": 3.103}, "Ti": {"number": 5.18, "median_distance_angstrom": 2.916}}}, "notes_on_the_results": {"remarks": ["Cell 3 gave no elastic constants. An atom moved by over 0.15 Å under a strain of 1%, which doesn't count as elastic.", "Cell 5 gave no elastic constants. An atom moved by over 0.15 Å under a strain of 1%, which doesn't count as elastic.", "Cell 6 gave no elastic constants. An atom moved by over 0.15 Å under a strain of 1%, which doesn't count as elastic."]}, "run_times": ["tight r²SCAN relaxation in our DFT code, 6 runs (100 atoms): 44 to 183 s each on 16 vCPUs (AMD EPYC, Intel Xeon).", "r²SCAN relaxations in our DFT code at a strain of each sign, 25 runs (100 atoms): 66 to 208 s each on 16 vCPUs (AMD EPYC, Intel Xeon)."]}